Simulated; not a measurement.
{"formula": "AlH3", "space_group": "R-3c", "property": "Seebeck coefficient against doping and temperature", "of": {"carriers": "holes"}, "method": {"name": "Boltzmann equation at a constant relaxation time, on HSE06's bands with spin–orbit coupling, as our own script fitted them to its levels and r²SCAN's", "program": "The DFT code and BoltzTraP2 26.3.1", "known_error": "In our only tests with gaps over 1 eV in r²SCAN, on three oxides and TiCoSb, whose gaps reach 2.2 eV, it fell short of all 14 measured coefficients, typically by a third."}, "notes": ["BoltzTraP2 interpolated the bands from 372 k-points that symmetry leaves distinct, and misses further points near the edges by about 2 meV.", "Each mass is that of one parabolic band with as many holes and the same conductivity or Seebeck coefficient.", "The values without an axis are for grains of all orientations side by side.", "While one sign of carrier conducts, the coefficient depends on how the relaxation time changes with energy, and not on its length. The second set of values has scattering in proportion to the density of states, which in doped crystals missed measurements by more, nearly always falling short, and sometimes had the wrong sign.", "Doping only moves the Fermi level in the static crystal's bands, which is crude at 10²¹ per cm³. Phonon drag and polarons are left out, and whether the crystal can be so doped or so heated isn't calculated.", "The remaining notes are on the crystal's structure and ground state.", "The gap in r²SCAN is typically 20 to 30% too narrow, by our tests."], "caution": "Some of these results are doubtful; see the notes after them.", "values": {"net_doping_per_cm3": [1e+18, 1e+19, 1e+20, 1e+21], "seebeck_coefficient_microvolt_per_K": {"300 K": [810, 612, 413, 214], "600 K": [863, 665, 466, 267], "900 K": [888, 690, 491, 291]}, "seebeck_coefficient_with_scattering_by_density_of_states_microvolt_per_K": {"300 K": [818, 620, 422, 225], "600 K": [875, 677, 478, 278], "900 K": [902, 704, 505, 305]}, "seebeck_coefficient_by_axis_microvolt_per_K": {"a": {"300 K": [814, 615, 417, 219], "600 K": [867, 669, 471, 271], "900 K": [892, 694, 495, 295]}, "c": {"300 K": [806, 608, 409, 210], "600 K": [858, 660, 462, 262], "900 K": [884, 686, 487, 287]}}, "conductivity_over_relaxation_time_1e18_per_ohm_m_s": {"300 K": [0.012, 0.12, 1.2, 13], "600 K": [0.014, 0.14, 1.4, 14], "900 K": [0.015, 0.15, 1.5, 15]}, "conductivity_over_relaxation_time_by_axis_1e18_per_ohm_m_s": {"a": {"300 K": [0.0094, 0.094, 0.94, 9.8], "600 K": [0.011, 0.11, 1.1, 11], "900 K": [0.012, 0.12, 1.2, 12]}, "c": {"300 K": [0.018, 0.18, 1.9, 19], "600 K": [0.02, 0.2, 2.0, 21], "900 K": [0.021, 0.21, 2.1, 21]}}, "fermi_level_below_the_valence_band_top_eV": {"300 K": [-0.19, -0.13, -0.07, 0.0], "600 K": [-0.41, -0.29, -0.17, -0.04], "900 K": [-0.64, -0.46, -0.28, -0.09]}, "conductivity_mass_in_electron_masses": {"300 K": [2.3, 2.3, 2.3, 2.2], "600 K": [2.0, 2.0, 2.0, 2.0], "900 K": [1.9, 1.9, 1.9, 1.9]}, "seebeck_mass_in_electron_masses": {"300 K": [12, 12, 12, 11], "600 K": [8.7, 8.8, 8.7, 8.4], "900 K": [7.1, 7.1, 7.1, 6.8]}, "highest_power_factor_over_relaxation_time_1e10_W_per_m_K2_s": {"300 K": 59, "600 K": 100, "900 K": 130}, "doping_at_that_power_factor_per_cm3": {"300 K": 1e+21, "600 K": 1e+21, "900 K": 1e+21}, "seebeck_coefficient_at_that_power_factor_microvolt_per_K": {"300 K": 214, "600 K": 267, "900 K": 291}, "gap_of_these_bands_eV": 3.46}, "structure": {"cell": {"a": 4.434, "c": 11.761}, "sites": [["Al", "6b", 0, 0, 0], ["H", "18e", 0.3728, 0, 0.25]], "relaxed_in": "r²SCAN", "starting_structure": "a calculated one from the Materials Project"}, "ground_state": {"method": "r²SCAN", "program": "dft", "energy_above_hull_meV_per_atom": 0, "magnetic_order": "none"}, "notes_on_the_results": {"notes": ["The bands are r²SCAN's, corrected by a fit to HSE06's own levels at 64 k-points. Near the edges the fit misses a point that is left out of it by about 1 meV, on average.", "The bands have a gap of 3.46 eV, against a gap of 3.01 eV in r²SCAN with spin–orbit coupling.", "Within 0.3 eV of their top, the valence bands have maxima at a point near k = (0.02, 0.28, 0.83) (3 valleys) and at Γ (one valley, 0.13 eV lower). Here k is in the reciprocal axes of the conventional cell. Valleys with a barrier of under 15 meV between them count as one.", "The highest power factor is sought among the dopings of 10¹⁷ to 10²¹ per cm³ that give the coefficient the carriers' own sign, and leave the Fermi level within 0.5 eV of the gap. At 300, 600 and 900 K it is still rising at one of those limits."]}, "run_times": {"this_property": ["r²SCAN+SOC single point with band energies, 2 runs (8 atoms, 5×5×5 k-mesh): 5 s (bands at 85 k-points) and 7 s (bands at 300 k-points) on 16 vCPUs (Intel Xeon).", "r²SCAN+SOC single point with band energies, 3 runs (8 atoms, 5×5×5 k-mesh): from 6 s (bands at 3 k-points) to 9 s (bands at 37 k-points) on 4 vCPUs (Intel Xeon), summing to 22 s.", "Gaussian-process model of a hybrid's correction to the bands, 3 runs: 1 to 2 s each on 4 vCPUs (AMD EPYC), summing to 5 s.", "HSE06+SOC single point with band energies, 2 runs (8 atoms, 108 k-points, light settings): 24 s (bands at 20 k-points) and 25 s (bands at 28 k-points) on 16 vCPUs (Intel Xeon).", "BoltzTraP2, band interpolation and Boltzmann transport (8 atoms, 3 bands, 372 irreducible k-points): 11 s on 4 vCPUs (AMD EPYC).", "BoltzTraP2, band interpolation and search for valleys (8 atoms, 3 bands, 372 irreducible k-points): 6 s on 4 vCPUs (AMD EPYC).", "Together these used 19 vCPU-minutes."]}}